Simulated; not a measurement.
{"formula": "BaSrPb2Br8", "space_group": "Pmmm", "property": "refractive index and optical absorption", "method": {"name": "r²SCAN+rVV10 by independent particles, moved to HSE06's gap, without excitons, local fields, phonons or spin–orbit coupling", "program": "dft", "known_error": "In our tests on 54 crystals with direct gaps over 1.2 eV, it missed the refractive index measured below the gap by 3% on average, while Abbe numbers were about a quarter too high, and absorption near the edge was often only half the measured."}, "notes": ["If p, d or f levels of Pb form a band edge, spin–orbit coupling mixes them, which can brighten a weak or forbidden transition, though not one that parity forbids, and can shrink the spread between polarisations.", "The onsets share the error of HSE06's gap. In our tests on ten halides of Tl or Pb, HSE06 without spin–orbit coupling missed the measured gap by 0.3 eV on average, either way.", "In our tests on five halides of Tl or Pb, HSE06's gap with the coupling was 0.4 to 1.0 eV narrower than the measured one.", "Coordinates of k are in the reciprocal axes of the conventional cell.", "The remaining notes are on the crystal's structure and ground state.", "Without spin–orbit coupling, the gap in r²SCAN+rVV10 of a halide of Tl or Pb is typically about 10% too narrow.", "With spin–orbit coupling a gap in r²SCAN+rVV10 is usually too narrow, so it needn't be nearer the real one than the gap without."], "caution": "Some of these results are doubtful; see the notes after them.", "structure": {"cell": {"a": 5.253, "b": 7.417, "c": 10.442}, "sites": [["Ba", "1a", 0, 0, 0], ["Sr", "1c", 0, 0, 0.5], ["Pb", "2t", 0.5, 0.5, 0.2548], ["Br", "2o", 0.5, 0.2612, 0], ["Br", "2p", 0.5, 0.2488, 0.5], ["Br", "4u", 0, 0.256, 0.2575]], "relaxed_in": "r²SCAN+rVV10", "starting_structure": "a calculated one from the Alexandria database"}, "values": {"refractive_index_at_long_wavelengths": 2.05, "electronic_permittivity": 4.18, "refractive_index_at_589_nm": 2.13, "refractive_index_at_589_nm_by_polarisation": {"along a": 2.13, "along b": 2.12, "along c": 2.13}, "birefringence_at_long_wavelengths": 0.005, "birefringence_at_589_nm": 0.008, "abbe_number": 18, "onset_of_direct_absorption_at_1_per_μm_eV": 3.76, "onset_above_band_gap_eV": 0.23, "onset_of_direct_absorption_at_10_per_μm_eV": 4.62, "direct_absorption_at_589_nm_per_μm": 0, "efficiency_of_an_ideal_solar_cell_0.5_μm_thick_by_direct_absorption_percent": 0.4}, "ground_state": {"method": "r²SCAN+rVV10", "program": "dft", "energy_above_hull_meV_per_atom": 41, "magnetic_order": "none"}, "notes_on_the_results": {"notes": ["Every transition is moved up by 0.49 eV, which makes the least direct gap 3.54 eV, as in HSE06. That is also its band gap, to within 0.02 eV.", "The transition across r²SCAN+rVV10's least direct gap, at the zone-boundary point k = (0, 0.5, 0), is forbidden or nearly so: its Kane energy 2|p|²/m is under 0.01 eV. The first transition at that point whose mean Kane energy is 1 eV or more lies 0.19 eV higher.", "Some polarisation reaches 1 per μm at 3.74 eV, and at 4.18 eV all of them do, a spread of 0.44 eV. By axis, it is first reached at 3.74 eV along a, 4.18 eV along b and 3.75 eV along c.", "Up to 11 eV, the mean ε₂, smoothed by 0.1 eV, has peaks of 9.0 at 5.3 eV, 4.8 at 6.8 eV, 4.0 at 8.7 eV and 3.4 at 9.9 eV.", "Spin–orbit coupling, which is left out, narrows the least direct gap by 0.44 eV, and may move the onsets by as much. A solar cell's efficiency could be far from this one.", "The remaining notes are on the crystal's structure and ground state.", "The crystal's relaxation moved far from the starting structure.", "The crystal's relaxation began in space group P2/m with 12 atoms in the primitive cell, and ended within 0.03 Å of the higher symmetry of space group Pmmm."]}, "run_times": {"this_property": ["HSE06 single point with band energies (12 atoms, 24 k-points, bands at 4 k-points): 26 s on 16 vCPUs (Intel Xeon).", "r²SCAN+rVV10 single point with independent-particle optics (12 atoms, 54 k-points, 132 bands, k·p interpolation between the k-points): 3.2 min on 4 vCPUs (Intel Xeon).", "r²SCAN+rVV10 single point with independent-particle optics (12 atoms, 54 k-points, 1 k-point for the optics, 39 empty bands): 67 s on 4 vCPUs (Intel Xeon).", "Together these used 24 vCPU-minutes."]}}